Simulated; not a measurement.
{"series": "addition to dangling bonds, as the site changes (reaction: C₂H₂(g) → C₂H₂*; crystal: Ge; face: (001)-2×1; cover of the other sites: none)", "what_changes": "the site", "about": "These values are gathered from the members' own records, and the series may have further members that aren't given here. A pair of members is compared in the methods that have both. The methods disagree on it if two put it in opposite orders, each by more than any stated margin, and it's otherwise too close to tell if one is within that margin. Signs are counted likewise. A percentage is null where the mean size is within the margin. Agreement between methods doesn't show that they're right.", "quantities": [{"quantity": "the adsorption energy, in eV", "methods_and_checks": ["Plane-wave PAW DFT on slabs in the DFT code, with no zero-point terms. A learned potential proposed the structures, r²SCAN+rVV10 converged them, and any other method is a single point on those. This sort of step missed our check against measurements. Against the measured activation energy of acetylene's sticking on Si(001), with zero-point terms added and the lowest of our mechanisms, r²SCAN+rVV10 was 0.50 eV too low (311% of its size). On the same structures the error was 0.48 eV (302%) in HSE06-D3(BJ), 0.41 eV (255%) in rev-vdW-DF2, 0.01 eV (6%) in RPBE. An apparent activation energy of sticking is only a rough measure of the saddle's energy from the gas. RPBE has no dispersion term, so can put a state that dispersion binds, as it does a large adsorbed molecule, far too high. The methods' agreement is therefore also counted without it."], "members": [{"member": "at neighbouring atoms of two dimers in one row (bare Ge and bare Ge)", "r²SCAN+rVV10": -0.53, "HSE06-D3(BJ)": -0.55, "rev-vdW-DF2": -0.4, "RPBE": 0.01}, {"member": "at the two atoms of one dimer (bare Ge and bare Ge)", "r²SCAN+rVV10": -0.54, "HSE06-D3(BJ)": -0.56, "rev-vdW-DF2": -0.41, "RPBE": 0.0}], "agreement": {"margin": 0.03, "all methods but RPBE": {"on_each_member's_sign": {"agree": 2, "disagree": 0}, "on_each_pair's_order": {"agree": 0, "disagree": 0, "too_close_to_tell": 1}}, "all methods": {"on_each_member's_sign": {"agree": 0, "disagree": 0, "too_close_to_tell": 2}, "on_each_pair's_order": {"agree": 0, "disagree": 0, "too_close_to_tell": 1}}, "HSE06-D3(BJ) against r²SCAN+rVV10": {"on_each_member's_sign": {"agree": 2, "disagree": 0}, "on_each_pair's_order": {"agree": 0, "disagree": 0, "too_close_to_tell": 1}, "mean_difference": -0.02, "mean_absolute_difference_as_percent_of_the_mean_size": 3.7, "mean_absolute_difference_in_changes_between_members_as_percent_of_their_mean_size": null}, "rev-vdW-DF2 against r²SCAN+rVV10": {"on_each_member's_sign": {"agree": 2, "disagree": 0}, "on_each_pair's_order": {"agree": 0, "disagree": 0, "too_close_to_tell": 1}, "mean_difference": 0.13, "mean_absolute_difference_as_percent_of_the_mean_size": 24.3, "mean_absolute_difference_in_changes_between_members_as_percent_of_their_mean_size": null}, "RPBE against r²SCAN+rVV10": {"on_each_member's_sign": {"agree": 0, "disagree": 0, "too_close_to_tell": 2}, "on_each_pair's_order": {"agree": 0, "disagree": 0, "too_close_to_tell": 1}, "mean_difference": 0.54, "mean_absolute_difference_as_percent_of_the_mean_size": 100.9, "mean_absolute_difference_in_changes_between_members_as_percent_of_their_mean_size": null}}}, {"quantity": "the reaction energy, in eV", "methods_and_checks": ["Plane-wave PAW DFT on slabs in the DFT code, with no zero-point terms. A learned potential proposed the structures, r²SCAN+rVV10 converged them, and any other method is a single point on those. This sort of step missed our check against measurements. Against the measured activation energy of acetylene's sticking on Si(001), with zero-point terms added and the lowest of our mechanisms, r²SCAN+rVV10 was 0.50 eV too low (311% of its size). On the same structures the error was 0.48 eV (302%) in HSE06-D3(BJ), 0.41 eV (255%) in rev-vdW-DF2, 0.01 eV (6%) in RPBE. An apparent activation energy of sticking is only a rough measure of the saddle's energy from the gas. RPBE has no dispersion term, so can put a state that dispersion binds, as it does a large adsorbed molecule, far too high. The methods' agreement is therefore also counted without it."], "members": [{"member": "at neighbouring atoms of two dimers in one row (bare Ge and bare Ge)", "r²SCAN+rVV10": -1.81, "HSE06-D3(BJ)": -1.77, "rev-vdW-DF2": -1.52, "RPBE": -1.09}, {"member": "at the two atoms of one dimer (bare Ge and bare Ge)", "r²SCAN+rVV10": -2.03, "HSE06-D3(BJ)": -2.05, "rev-vdW-DF2": -1.64, "RPBE": -1.23}], "agreement": {"margin": 0.03, "all methods but RPBE": {"on_each_member's_sign": {"agree": 2, "disagree": 0}, "on_each_pair's_order": {"agree": 1, "disagree": 0}}, "all methods": {"on_each_member's_sign": {"agree": 2, "disagree": 0}, "on_each_pair's_order": {"agree": 1, "disagree": 0}}, "HSE06-D3(BJ) against r²SCAN+rVV10": {"on_each_member's_sign": {"agree": 2, "disagree": 0}, "on_each_pair's_order": {"agree": 1, "disagree": 0}, "mean_difference": 0.01, "mean_absolute_difference_as_percent_of_the_mean_size": 1.6, "mean_absolute_difference_in_changes_between_members_as_percent_of_their_mean_size": 27.3}, "rev-vdW-DF2 against r²SCAN+rVV10": {"on_each_member's_sign": {"agree": 2, "disagree": 0}, "on_each_pair's_order": {"agree": 1, "disagree": 0}, "mean_difference": 0.34, "mean_absolute_difference_as_percent_of_the_mean_size": 17.7, "mean_absolute_difference_in_changes_between_members_as_percent_of_their_mean_size": 45.5}, "RPBE against r²SCAN+rVV10": {"on_each_member's_sign": {"agree": 2, "disagree": 0}, "on_each_pair's_order": {"agree": 1, "disagree": 0}, "mean_difference": 0.76, "mean_absolute_difference_as_percent_of_the_mean_size": 39.6, "mean_absolute_difference_in_changes_between_members_as_percent_of_their_mean_size": 36.4}}}]}